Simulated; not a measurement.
{"formula": "Ca2Mn(BO3)2", "space_group": "C2/m", "property": "effective masses", "method": {"name": "r²SCAN+U without spin–orbit coupling or phonons, as the bare bands' conductivity masses, averaged over each edge's carriers at 300 K", "program": "The DFT code and BoltzTraP2 26.3.1"}, "notes": ["A carrier's mass is the harmonic mean over directions.", "The distance to the next band is the least at one k-point, among the states within 0.1 eV of the edge.", "The masses are averaged over magnetic domains.", "The moments are held in their order, which a real crystal may have lost at 300 K. Another order, even of nearly the same energy, can halve or double a heavy mass.", "Values are capped at 50 mₑ. A heavier mass is only rough, and the interpolation's noise can make it far too light.", "These masses can depend strongly on the U, and with the same U two codes differed by a quarter in one of our tests. Real carriers in such a crystal may hop as small polarons, which are left out.", "The remaining notes are on the crystal's structure and ground state.", "In our tests on oxides of divalent Mn or Ni, the gap in r²SCAN with a U was mostly too narrow, by up to 1.8 eV.", "r²SCAN+U can choose the wrong magnetic order, or give one to a crystal that really has none."], "caution": "Some of these results are doubtful; see the notes after them.", "values": {"electron_mass_mₑ": 0.83, "electron_masses_by_direction_mₑ": {"at 11° from c": 0.61, "at 11° from the normal to the bc plane": 0.91, "along b": 1.1}, "electron_density_of_states_mass_mₑ": 0.82, "effective_density_of_conduction_states_at_300_K_per_cm3": 1.9e+19, "distance_to_the_next_conduction_band_of_its_spin_eV": 0.66, "hole_mass_mₑ": 45, "hole_masses_by_direction_mₑ": {"at 13° from the normal to the ab plane": 34, "along b": 38, "at 13° from a": "over 50"}, "hole_density_of_states_mass_mₑ": 17, "effective_density_of_valence_states_at_300_K_per_cm3": 1.8e+21, "distance_to_the_next_valence_band_of_its_spin_eV": 0.33}, "structure": {"cell": {"a": 8.79, "b": 5.103, "c": 6.009, "beta": 118.14}, "sites": [["Ca", "4i", 0.2035, 0, 0.6822], ["Mn", "2a", 0, 0, 0], ["B", "4i", 0.4541, 0, 0.2471], ["O", "4i", 0.2789, 0, 0.1333], ["O", "8j", 0.0476, 0.2686, 0.3013]], "relaxed_in": "r²SCAN+U (U = 1.7 eV on Mn)", "starting_structure": "a calculated one from the Open Quantum Materials Database"}, "ground_state": {"method": "r²SCAN+U", "program": "dft", "energy_above_hull_meV_per_atom": 24, "magnetic_order": "antiferromagnetic"}, "notes_on_the_results": {"notes": ["Holes: 33.5 mₑ at 13° from the normal to the ab plane, 37.8 along b and 91 at 13° from a, with a harmonic mean of 44.6. Their density-of-states mass, with all bands and valleys, is 17.1 mₑ. At the edge's own wavevector, the next band of its spin lies 0.60 eV lower. Among the states within 0.1 eV of the edge, that vertical distance falls to about 0.33 eV.", "The magnetic cell is twice as large as the crystal's primitive cell. That folds the bands, so the next band can be the same one, brought from another wavevector."], "on_the_method": {"known_error": "We have no test on magnets or on bands as narrow as its holes', whose masses depend strongly on the functional and the U, and whose real carriers often hop as small polarons."}}, "run_times": {"this_property": ["r²SCAN+U single point with band energies, 5 runs (22 atoms, 180 k-points, spin-polarised): from 34 s (bands at 114 k-points) to 88 s (bands at 320 k-points) on 16 vCPUs (AMD EPYC), summing to 4.5 min.", "BoltzTraP2, band interpolation and Boltzmann transport (22 atoms, 6 bands, 469 irreducible k-points): 10 s on 4 vCPUs (AMD EPYC).", "Together these used 72 vCPU-minutes."]}}